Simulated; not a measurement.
{"formula": "ZnPuF5", "space_group": "C2/c", "property": "magnetic ground state among collinear orders", "method": {"name": "r²SCAN+U (U = 1 eV on Pu)", "program": "dft", "known_error": "Our tests don't give its error for the magnetic order of a compound of Np or Pu, and it can choose the wrong order, or give one to a crystal that really has none."}, "notes": ["The moments are spins alone, and a site's is that within a sphere whose radius is about 0.4 of its atom's shortest bond.", "The values with spin–orbit coupling rest on a further run, with no atom moved and the spins started along c. All the others leave it out. A small change in an actinide's spin doesn't show that the coupling matters little.", "The moments on plutonium are the spins alone, without the orbital moment, which opposes the spin and is usually as large or larger. The real moments on plutonium, and their order, may be quite different, or they may vanish. With five 5f electrons plutonium's real moment is about 1 μB at most, and with six it is zero, so a larger spin here doesn't mean a larger real moment.", "With spin–orbit coupling a gap in r²SCAN+U is usually too narrow, so it needn't be nearer the real one than the gap without."], "caution": "Some of these results are doubtful; see the notes after them.", "structure": {"cell": {"a": 9.261, "b": 6.7, "c": 7.883, "beta": 115.42}, "sites": [["Zn", "4a", 0, 0, 0], ["Pu", "4e", 0, 0.4481, 0.25], ["F", "4e", 0, 0.09, 0.25], ["F", "8f", 0.0151, 0.3061, 0.9733], ["F", "8f", 0.2329, 0.0281, 0.6225]], "relaxed_in": "r²SCAN+U (U = 1 eV on Pu)", "starting_structure": "a calculated one from the Alexandria database"}, "values": {"magnetic_order": "antiferromagnetic", "kind_of_order_is_decided_in_this_method": false, "net_moment_μB_per_formula_unit": 0.0, "site_moments_μB": {"Pu": [4.35, -4.35]}, "with_spin_orbit": {"sizes_of_spin_moments_μB": {"Pu": 4.2}}, "without_it_on_the_same_k_points": {"sizes_of_spin_moments_μB": {"Pu": 4.35}}, "list_of_orders": [{"order": "the ground state's order (spins opposed in all of the Pu–Pu pairs at 4.00 Å and all at 5.33 Å)", "energy_meV_per_magnetic_atom": -0.3}, {"order": "spins opposed in all of the Pu–Pu pairs at 4.00 Å and half at 5.33 Å", "energy_meV_per_magnetic_atom": -0.3}, {"order": "spins opposed in half of the Pu–Pu pairs at 4.00 Å and none at 5.33 Å", "energy_meV_per_magnetic_atom": -0.1}, {"order": "spins opposed in all of the Pu–Pu pairs at 4.00 Å and none at 5.33 Å", "energy_meV_per_magnetic_atom": -0.1}, {"order": "parallel spins", "energy_meV_per_magnetic_atom": 0}]}, "ground_state": {"method": "r²SCAN+U", "program": "dft", "energy_above_hull_meV_per_atom": 98}, "notes_on_the_results": {"notes": ["By their coarse meshes of k-points, the list's energies can be several meV off.", "The lowest orders that were compared lie within 1 meV per magnetic atom of each other, so in this method the crystal would order only below about 10 K, if at all, unless other pairs of spins couple more strongly.", "The magnetic order is undecided, since the lowest states are too close to rank with confidence. One of them has a net moment of 5.0 μB per formula unit, and the values are for another. Spins are opposed in all of the Pu–Pu pairs at 4.00 Å and in all at 5.33 Å. The spins form alternating (001) layers, 3.6 Å apart.", "This is the lowest state found from ten collinear starts. The list's distances and energies, per Pu, are from rougher runs with fewer k-points, on the structure relaxed from parallel spins. With the full k-points, and relaxed only where that promised a gain, this state lies 0.3 meV per Pu below parallel spins. Relaxing this order promised next to no gain, so its structure is the one to which the parallel start relaxed. The gap depends on the order: in r²SCAN+U and on the same k-points, another state, with a net moment of 5.0 μB per formula unit, has a gap that is 0.10 eV narrower. The list leaves out further states, from −0.1 up.", "The electrons with a U may settle in several states, and this is the lowest that a search found in this cell."]}}